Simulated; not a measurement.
{"formula": "LaScSe2", "space_group": "R3m", "property": "electric field gradients and quadrupole couplings", "method": {"name": "r²SCAN", "program": "dft", "known_error": "In our tests on 74 crystals, 83 quadrupole couplings of various elements lay typically 10% from the measured ones, and within 25% four times in five, though small ones can be far off."}, "notes": ["The gradients are for atoms at rest. Vzz is the tensor's principal value of largest size. A coupling is the size of eQVzz/h, for the isotope's tabulated quadrupole moment Q (Stone, IAEA, INDC(NDS)-0833, 2021). A site's number counts its element's sites in the structure's order."], "caution": "Some of these results are doubtful; see the notes after them.", "structure": {"cell": {"a": 3.985, "c": 21.323}, "sites": [["La", "3a", 0, 0, 0], ["Sc", "3a", 0, 0, 0.1754], ["Se", "3a", 0, 0, 0.5747], ["Se", "3a", 0, 0, 0.7656]], "relaxed_in": "r²SCAN", "starting_structure": "a calculated one from the Alexandria database"}, "values": {"sites": {"La": {"Vzz_1e21_V_per_m2": -4.07, "asymmetry": 0.0, "isotope": "139La", "quadrupole_coupling_size_MHz": 20.3, "highest_NQR_line_MHz": 4.35}, "Sc": {"Vzz_1e21_V_per_m2": -0.72, "asymmetry": 0.0, "Vzz_axis": "along c", "isotope": "45Sc", "quadrupole_coupling_size_MHz": 3.83, "highest_NQR_line_MHz": 0.821}, "Se1": {"Vzz_1e21_V_per_m2": -0.32, "asymmetry": 0.0}, "Se2": {"Vzz_1e21_V_per_m2": 0.26, "asymmetry": 0.0}}}, "ground_state": {"method": "r²SCAN", "program": "dft", "energy_above_hull_meV_per_atom": 59, "magnetic_order": "none"}, "notes_on_the_results": {"notes": ["At La, Se1 and Se2, a coarser mesh of k-points may change the gradient by up to a quarter, or by 0.04 × 10²¹ V/m² where it is small."]}, "run_times": {"this_property": ["r²SCAN single point with electric field gradients, 2 runs (4 atoms): 26 s (4,624 k-points) and 42 s (10,976 k-points) on 16 vCPUs (Intel Xeon)."]}}